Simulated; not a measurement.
{"formula": "HgCl2", "space_group": "Pnma", "property": "refractive index and optical absorption", "method": {"name": "r²SCAN+rVV10 by independent particles, moved to HSE06's gap, without excitons, local fields, phonons or spin–orbit coupling", "program": "dft", "known_error": "In our tests on three crystals of molecules or rare-gas atoms the refractive index was 6 to 9% too high, partly because their relaxed cells are denser than the measured ones."}, "notes": ["If p, d or f levels of Hg form a band edge, spin–orbit coupling mixes them, which can brighten a weak or forbidden transition, though not one that parity forbids, and can shrink the spread between polarisations.", "The onsets rest on HSE06's gap, which is too narrow in such crystals, and leave out excitons, which lower a real edge and so take back much of that error, or reverse it. In our two tests, that gap lay 0.3 and 0.4 eV above the measured edge of absorption.", "The remaining notes are on the crystal's structure and ground state.", "In a crystal of molecules, the gap in r²SCAN+rVV10 was typically 35 to 45% narrower than by G₀W₀ in our tests."], "values": {"refractive_index_at_long_wavelengths": 1.95, "electronic_permittivity": 3.8, "refractive_index_at_589_nm": 2.0, "refractive_index_at_589_nm_by_polarisation": {"along a": 2.13, "along b": 1.84, "along c": 2.02}, "birefringence_at_long_wavelengths": 0.261, "birefringence_at_589_nm": 0.288, "abbe_number": 28, "onset_of_direct_absorption_at_1_per_μm_eV": 4.57, "onset_above_band_gap_eV": 0.44, "onset_of_direct_absorption_at_10_per_μm_eV": 5.04, "direct_absorption_at_589_nm_per_μm": 0, "efficiency_of_an_ideal_solar_cell_0.5_μm_thick_by_direct_absorption_percent": 0.0}, "measured": ["Measured: refractive index 1.859 (at 589 nm, 298 K).", "Measured: refractive index 1.859 (orthorhombic, at 589 nm).", "Measured: refractive index 1.72 (at 589 nm, lower of two listed values)."], "structure": {"cell": {"a": 12.642, "b": 5.863, "c": 4.27}, "sites": [["Hg", "4c", 0.1249, 0.25, 0.0463], ["Cl", "4c", 0.2675, 0.25, 0.3831], ["Cl", "4c", 0.4833, 0.25, 0.7941]], "relaxed_in": "r²SCAN+rVV10", "starting_structure": "a measured one from the Crystallography Open Database"}, "ground_state": {"method": "r²SCAN+rVV10", "program": "dft", "energy_above_hull_meV_per_atom": 0, "magnetic_order": "none"}, "notes_on_the_results": {"notes": ["Every transition is moved up by 0.96 eV, which makes the least direct gap 4.13 eV, as in HSE06. That is also its band gap.", "The transition across r²SCAN+rVV10's least direct gap, at Γ, is weak: its Kane energy 2|p|²/m is 0.02 eV, as a mean over polarisations (0.00 along a, 0.07 along b and 0.00 along c). The first transition at that point whose mean Kane energy is 1 eV or more lies 0.67 eV higher.", "Direct absorption that is under 1 per μm, but can still matter in a thick piece, begins at the least direct gap of 4.13 eV.", "Some polarisation reaches 1 per μm at 4.40 eV, and at 4.78 eV all of them do, a spread of 0.37 eV. By axis, it is first reached at 4.40 eV along a, 4.57 eV along b and 4.78 eV along c.", "Up to 11 eV, the mean ε₂, smoothed by 0.1 eV, has peaks of 3.6 at 5.9 eV and 7.6 at 8.0 eV."]}, "run_times": {"this_property": ["HSE06 single point with band energies (12 atoms, 30 k-points, bands at 8 k-points): 24 s on 16 vCPUs (AMD EPYC).", "r²SCAN+rVV10 single point with independent-particle optics (12 atoms, 60 k-points, 30-point k-mesh for the optics, 126 bands, k·p interpolation between the k-points): 43 s on 4 vCPUs (AMD EPYC).", "r²SCAN+rVV10 single point with independent-particle optics (12 atoms, 60 k-points, 1 k-point for the optics, 26 empty bands): 20 s on 4 vCPUs (AMD EPYC).", "Together these used 11 vCPU-minutes."]}}